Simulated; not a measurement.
{"material": "amorphous C₅₇H₄₃ at 2.481 g/cm³", "family": "covalent amorphous films", "design": {"base": "C", "second": "H", "second_percent": 43, "third": null, "third_percent": 0, "fourth": null, "fourth_percent": 0, "packing": 102}, "nominal_atomic_percent": {"C": 57.0, "H": 43.0}, "method": "One cell of this glass, which learned potentials quenched from the melt and DFT then relaxed. One cell's values scatter about the glass's. Springs hindered gas molecules from forming while it was hot, and where there is Si they also hinder any O from bonding to C or H. The density is an input. So fast a quench leaves far more dangling bonds than a real film has, and the composition may really crystallise or unmix. VASP then calculated the cells in r²SCAN+rVV10 at one k-point, without spin. A cell counts as relaxed if no force is over 0.15 eV/Å. A learned potential proposes how the ions follow a strain or a field, and directions in which it slides are pinned. That can leave one cell's modulus a fifth too high. The moduli are Voigt's averages, an upper bound. Neighbours are counted within 0.4 Å of the sum of their covalent radii but not across four-membered rings, and their means are over the atoms other than hydrogen. The mean bond length averages each kind of bond's median, and leaves out bonds to hydrogen. The formation energy is from the elements' crystals and molecules, whose runs had their own cutoff and k-meshes, with no correction. The electrons' responses are plain r²SCAN's. The spectrum is of independent electrons on a finer mesh, with the empty bands raised by HSE06's shift. The index is at 633 nm, from ε∞ in a finite field, with that spectrum's dispersion. A defect's absorption can pull a cell's index below √ε∞.", "check_against_measurements": {"summary": "Against measurements on deposited films, at their measured densities, this method's mean error, and its root-mean-square error in a change, were: Young's modulus 15% high and 31% (9 cases, and 4 with no value); index 31% high and 76% (10 cases, and 7 with no value); dielectric constant κ 4% low and 23% (13 cases, and 1 with no value). Over amorphous materials of all sorts, they were 1% high and 2% for 50 bond lengths, and 1% high and 13% for 53 coordination numbers. The index did no better than predicting no change. No formation energy or thermal conductivity was compared.", "properties": {"Young's modulus": {"bar": "missed, with an error in a change of 31%, against a bar of 22% and 143% for predicting no change", "least_change_taken_as_resolved": "37%"}, "dielectric constant κ": {"bar": "missed, with an error in a change of 23%, against a bar of 15% and 40% for predicting no change", "least_change_taken_as_resolved": "27%"}, "mean bond length": {"bar": "missed, with an error in a change of 2.7% among films, against a bar of 2% and 22% for predicting no change", "least_change_taken_as_resolved": "4%"}, "mean coordination number": {"bar": "missed, with an error in a change of 13% (15% among films), against a bar of 10% and 69% for predicting no change", "least_change_taken_as_resolved": "17%"}}, "failed": {"refractive index": "an error in a change of 76%, against a bar of 3.5% and 18% for predicting no change"}}, "atoms_in_the_cell": {"C": 82, "H": 62}, "density_g_per_cm3": 2.481, "youngs_modulus_gpa": 389.191, "mean_coordination": 3.854, "mean_bond_length_angstrom": 1.508, "formation_energy_ev_per_atom": 0.245, "pressure_gpa": 29.562, "bulk_modulus_gpa": 261.426, "shear_modulus_gpa": 155.443, "hse06_gap_between_levels_at_gamma_ev": 0.562, "failures": ["It gave no response to a field. Its ε∞ was very uneven or far too large, as a level in the gap can make it, and is left out."], "structure_from_the_learned_potential": {"cubic_cell_side_angstrom": 8.883, "positions_angstrom": {"C": [[5.036, 5.339, 4.185], [3.244, 3.363, 8.134], [4.359, 8.587, 5.402], [5.274, 4.175, 7.058], [1.106, 8.087, 4.938], [1.969, 5.859, 3.809], [1.552, 1.595, 7.666], [0.873, 7.892, 7.265], [3.541, 0.38, 3.227], [3.448, 0.653, 4.645], [6.815, 0.032, 6.651], [8.177, 0.01, 1.669], [4.825, 6.469, 7.747], [4.998, 6.055, 5.501], [0.971, 7.238, 2.055], [3.863, 3.603, 2.772], [0.826, 3.563, 2.184], [3.675, 1.579, 1.048], [6.741, 4.227, 7.312], [7.612, 4.153, 6.086], [5.932, 2.088, 5.187], [7.562, 1.001, 3.873], [6.38, 6.537, 6.013], [4.727, 3.483, 8.171], [2.892, 1.349, 2.36], [3.947, 3.802, 1.462], [6.858, 3.38, 5.071], [8.244, 2.274, 3.439], [1.301, 5.853, 2.454], [0.103, 3.577, 6.377], [7.655, 2.913, 0.968], [4.514, 5.372, 6.714], [2.015, 8.14, 1.401], [5.158, 6.23, 3.191], [2.897, 2.602, 3.261], [8.324, 4.685, 3.636], [5.638, 8.483, 4.575], [2.048, 4.487, 4.298], [6.485, 3.828, 1.408], [6.931, 5.423, 8.241], [5.151, 4.069, 0.643], [7.556, 5.667, 5.633], [0.854, 1.221, 6.426], [0.855, 2.436, 5.621], [2.446, 2.795, 5.78], [6.202, 3.504, 2.852], [0.694, 2.303, 4.158], [0.155, 4.863, 2.367], [3.386, 2.176, 4.704], [7.426, 3.488, 3.722], [6.108, 1.015, 4.148], [3.889, 7.157, 5.366], [1.236, 5.056, 8.396], [3.438, 7.661, 1.475], [8.705, 2.43, 2.007], [2.301, 7.475, 7.317], [6.91, 0.548, 1.051], [4.69, 2.852, 4.867], [2.673, 6.649, 6.109], [1.603, 3.293, 3.451], [2.627, 4.747, 7.951], [3.015, 5.203, 6.542], [1.717, 0.622, 1.899], [6.107, 1.392, 6.544], [6.097, 8.475, 0.259], [7.839, 8.698, 3.078], [1.541, 6.686, 5.055], [4.929, 3.897, 3.727], [2.791, 2.318, 7.158], [4.16, 8.215, 2.643], [2.559, 4.227, 5.509], [5.2, 7.635, 3.357], [6.278, 6.631, 7.534], [7.175, 1.727, 0.216], [8.58, 7.474, 1.322], [6.253, 5.105, 0.689], [6.675, 7.934, 5.499], [3.104, 2.894, 0.633], [6.77, 8.012, 7.909], [0.831, 8.769, 6.096], [0.388, 1.087, 1.537], [7.831, 5.91, 4.195]], "H": [[8.718, 7.219, 0.292], [6.13, 5.988, 1.278], [8.39, 5.107, 1.542], [0.223, 4.437, 4.359], [1.751, 8.126, 0.357], [6.955, 8.068, 3.012], [7.996, 0.847, 4.856], [7.644, 7.892, 5.045], [4.889, 5.878, 2.219], [5.503, 1.223, 3.281], [1.002, 2.309, 8.272], [4.773, 3.492, 5.936], [1.279, 8.616, 4.029], [2.467, 0.35, 4.978], [0.679, 4.209, 8.745], [0.792, 4.393, 6.387], [7.84, 0.36, 6.63], [1.252, 5.791, 0.295], [4.581, 6.21, 8.757], [5.165, 0.077, 8.881], [7.981, 5.602, 8.422], [0.468, 1.173, 0.455], [3.433, 6.574, 1.501], [0.665, 5.483, 7.597], [0.851, 7.695, 3.003], [3.57, 1.563, 7.086], [2.892, 8.389, 7.339], [1.117, 1.331, 3.916], [4.538, 0.025, 6.409], [3.568, 7.101, 4.353], [1.849, 0.787, 8.307], [7.782, 6.844, 1.697], [0.766, 6.097, 5.513], [6.964, 3.357, 7.888], [2.979, 6.143, 3.548], [6.241, 1.954, 8.654], [0.556, 8.439, 8.133], [6.991, 6.29, 3.665], [7.801, 7.908, 8.157], [0.207, 7.053, 7.159], [3.225, 5.332, 8.636], [5.967, 2.469, 2.679], [1.44, 3.75, 1.355], [3.924, 7.903, 0.547], [5.176, 1.38, 7.083], [6.122, 4.165, 5.029], [2.532, 6.944, 8.22], [3.491, 0.799, 0.324], [8.238, 3.517, 0.285], [8.336, 6.116, 6.23], [4.741, 1.623, 1.244], [4.356, 7.402, 7.503], [5.849, 7.629, 0.884], [8.598, 6.642, 4.068], [0.029, 3.232, 7.391], [2.08, 2.77, 0.856], [7.876, 1.466, 8.305], [2.087, 5.434, 1.824], [8.541, 8.106, 3.604], [6.754, 2.059, 7.052], [5.041, 2.455, 8.193], [6.275, 0.867, 1.866]]}}, "structure_relaxed_by_dft": {"cubic_cell_side_angstrom": 8.883, "positions_angstrom": {"C": [[5.007, 5.376, 4.152], [3.268, 3.355, 8.122], [4.273, 8.61, 5.365], [5.294, 4.172, 7.029], [1.009, 8.065, 4.988], [1.948, 5.866, 3.822], [1.551, 1.626, 7.678], [0.86, 7.905, 7.318], [3.149, 0.272, 3.2], [3.283, 0.631, 4.644], [6.787, 0.028, 6.626], [8.208, 0.0, 1.682], [4.83, 6.48, 7.746], [4.984, 6.075, 5.499], [0.965, 7.219, 2.029], [3.857, 3.634, 2.742], [0.83, 3.552, 2.185], [3.793, 1.588, 1.018], [6.774, 4.246, 7.317], [7.619, 4.18, 6.082], [5.92, 2.118, 5.189], [7.523, 1.012, 3.867], [6.358, 6.547, 5.993], [4.754, 3.506, 8.182], [3.017, 1.403, 2.274], [3.941, 3.84, 1.441], [6.846, 3.409, 5.065], [8.237, 2.279, 3.448], [1.285, 5.841, 2.462], [0.124, 3.604, 6.375], [7.704, 2.885, 0.954], [4.514, 5.396, 6.72], [2.021, 8.088, 1.367], [5.145, 6.247, 3.154], [2.91, 2.611, 3.217], [8.302, 4.694, 3.619], [5.551, 8.515, 4.559], [2.071, 4.486, 4.293], [6.506, 3.81, 1.383], [6.953, 5.436, 8.234], [5.165, 4.096, 0.635], [7.549, 5.691, 5.616], [0.785, 1.244, 6.463], [0.846, 2.438, 5.629], [2.488, 2.79, 5.759], [6.207, 3.496, 2.827], [0.688, 2.296, 4.173], [0.151, 4.851, 2.355], [3.368, 2.153, 4.645], [7.415, 3.497, 3.717], [6.05, 1.027, 4.12], [3.856, 7.16, 5.383], [1.238, 5.058, 8.408], [3.394, 7.532, 1.45], [8.733, 2.404, 2.03], [2.286, 7.472, 7.352], [6.956, 0.555, 1.029], [4.682, 2.781, 4.748], [2.643, 6.648, 6.134], [1.609, 3.289, 3.446], [2.633, 4.731, 7.953], [3.018, 5.205, 6.556], [1.868, 0.506, 2.127], [6.103, 1.398, 6.532], [6.12, 8.474, 0.267], [7.8, 8.691, 3.076], [1.501, 6.664, 5.086], [4.93, 3.905, 3.679], [2.815, 2.3, 7.15], [3.982, 8.117, 2.669], [2.595, 4.228, 5.499], [5.085, 7.69, 3.325], [6.282, 6.639, 7.525], [7.265, 1.704, 0.171], [8.571, 7.456, 1.32], [6.293, 5.113, 0.687], [6.61, 7.947, 5.471], [3.142, 2.883, 0.615], [6.771, 8.017, 7.894], [0.771, 8.767, 6.139], [0.458, 1.032, 1.644], [7.817, 5.932, 4.174]], "H": [[8.681, 7.199, 0.287], [6.22, 5.988, 1.3], [8.409, 5.091, 1.51], [0.194, 4.455, 4.338], [1.756, 8.239, 0.345], [6.917, 8.071, 3.006], [7.927, 0.843, 4.86], [7.562, 7.915, 4.98], [4.951, 5.885, 2.172], [5.434, 1.223, 3.249], [1.026, 2.342, 8.304], [5.001, 3.518, 6.191], [1.211, 8.596, 4.091], [2.367, 0.421, 5.148], [0.676, 4.213, 8.745], [0.811, 4.422, 6.373], [7.82, 0.333, 6.583], [1.262, 5.783, 0.318], [4.598, 6.234, 8.762], [5.183, 0.074, 0.018], [8.001, 5.629, 8.424], [0.725, 1.132, 0.607], [3.38, 6.443, 1.425], [0.676, 5.504, 7.613], [0.85, 7.697, 2.966], [3.572, 1.522, 7.096], [2.89, 8.383, 7.386], [1.096, 1.322, 3.948], [4.449, 0.093, 6.364], [3.523, 7.076, 4.384], [1.849, 0.812, 8.313], [7.772, 6.833, 1.71], [0.752, 6.041, 5.54], [7.002, 3.376, 7.892], [2.951, 6.17, 3.537], [6.347, 1.93, 8.571], [0.553, 8.455, 8.188], [6.981, 6.327, 3.64], [7.806, 7.93, 8.126], [0.197, 7.058, 7.236], [3.238, 5.312, 8.638], [5.981, 2.459, 2.649], [1.436, 3.722, 1.339], [3.969, 7.839, 0.592], [5.184, 1.405, 7.091], [6.107, 4.176, 5.02], [2.52, 6.932, 8.249], [3.574, 0.786, 0.318], [8.285, 3.518, 0.297], [8.322, 6.161, 6.213], [4.864, 1.677, 1.147], [4.362, 7.418, 7.51], [5.879, 7.628, 0.901], [8.609, 6.639, 4.065], [0.054, 3.265, 7.392], [2.125, 2.707, 0.85], [7.995, 1.43, 8.289], [2.079, 5.418, 1.845], [8.508, 8.122, 3.625], [6.785, 2.053, 7.018], [5.085, 2.488, 8.2], [6.324, 0.927, 1.826]]}}, "run_times": ["melt and quenches on learned NEPs in LAMMPS, and an anneal on PET-MAD-S 1.6, 6 runs (144 to 145 atoms): 8,460 to 9,358 s each on 4 vCPUs (AMD EPYC).", "r²SCAN+rVV10 relaxation in VASP, 6 runs (144 to 145 atoms): 347 to 1,124 s each on 16 vCPUs (AMD EPYC, Intel Xeon).", "r²SCAN response to a field in VASP, with no result, 3 runs: 50 to 1,483 s each on 16 vCPUs (Intel Xeon).", "r²SCAN+rVV10 elastic constants in VASP, 6 runs (144 to 145 atoms): 458 to 1,084 s each on 16 vCPUs (AMD EPYC, Intel Xeon).", "HSE06 levels in VASP, 4 runs (144 atoms): 82 to 619 s each on 16 vCPUs (AMD EPYC).", "r²SCAN optical spectrum in VASP, 4 runs (144 atoms): 226 to 545 s each on 16 vCPUs (AMD EPYC, Intel Xeon).", "r²SCAN response to a field in VASP (144 atoms): 1,160 s on 16 vCPUs (AMD EPYC).", "a step, with no result: 742 s on 16 vCPUs (AMD EPYC)."]}